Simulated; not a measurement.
{"formula": "Rb3YNp2S6", "space_group": "C2/m", "property": "effective masses", "method": {"name": "r²SCAN+rVV10 without spin–orbit coupling or phonons, as the bare bands' conductivity masses, averaged over each edge's carriers at 300 K", "program": "The DFT code and BoltzTraP2 26.3.1", "known_error": "We have no test on magnets or on f bands, whose masses depend strongly on the functional."}, "notes": ["A carrier's mass is the harmonic mean over directions.", "The distance to the next band is the least at one k-point, among the states within 0.1 eV of the edge.", "A density-of-states mass is that of one band with both spins which would hold as many carriers.", "The moments are held in their order, which a real crystal may have lost at 300 K. Another order, even of nearly the same energy, can halve or double a heavy mass.", "In reality an actinide's 5f bands are much changed by spin–orbit coupling and by correlation, which are left out, so the figures for any edge that is made of them are only a rough guide.", "Coordinates of k are in the reciprocal axes of the conventional cell.", "The remaining notes are on the crystal's structure and ground state.", "A partly filled 5f shell has several states in r²SCAN, and a calculation can end in one that is up to 0.1 eV per atom above the lowest, with another gap and another ranking of the magnetic orders.", "The ground state's moments on neptunium are the spins alone, without the orbital moments that spin–orbit coupling brings. The real moments on neptunium, and their order, may be quite different, or they may vanish.", "r²SCAN puts the filled 5f levels of neptunium too high and the empty ones too low, so the real gap may be much wider than r²SCAN's.", "The ground state's two gaps alone don't show whether spin–orbit coupling has inverted the bands.", "With spin–orbit coupling a gap in r²SCAN+rVV10 is usually too narrow, unless the bands are inverted, so it needn't be nearer the real one than the gap without.", "r²SCAN+rVV10 can choose the wrong magnetic order, or give one to a crystal that really has none."], "caution": "Some of these results are doubtful; see the notes after them.", "structure": {"cell": {"a": 7.157, "b": 12.395, "c": 7.961, "beta": 107.44}, "sites": [["Rb", "2a", 0, 0, 0], ["Rb", "4g", 0, 0.3326, 0], ["Y", "2d", 0, 0.5, 0.5], ["Np", "4h", 0, 0.1666, 0.5], ["S", "4i", 0.2384, 0, 0.6959], ["S", "8j", 0.2287, 0.3366, 0.6956]], "relaxed_in": "r²SCAN+rVV10", "starting_structure": "a calculated one from the Alexandria database"}, "values": {"electron_mass_mₑ": 0.42, "electron_masses_by_direction_mₑ": {"along b": 0.35, "along a": 0.35, "normal to the ab plane": 0.72}, "electron_density_of_states_mass_mₑ": 0.71, "effective_density_of_conduction_states_at_300_K_per_cm3": 1.5e+19, "conduction_bottom_at": "zone-boundary point k = (0, 1, 0)", "distance_to_the_next_conduction_band_of_its_spin_eV": 0.42, "distance_to_the_conduction_bottom_of_the_other_spin_eV": 0.34, "hole_mass_mₑ": 1.4, "hole_masses_by_direction_mₑ": {"along a": 0.94, "along b": 0.96, "normal to the ab plane": 15}, "hole_density_of_states_mass_mₑ": 1.6, "effective_density_of_valence_states_at_300_K_per_cm3": 5.3e+19, "valence_top_at": "Γ", "distance_to_the_next_valence_band_of_its_spin_eV": 0.0, "distance_to_the_valence_top_of_the_other_spin_eV": 2.12}, "ground_state": {"method": "r²SCAN+rVV10", "program": "dft", "energy_above_hull_meV_per_atom": 0, "magnetic_order": "ferromagnetic", "kind_of_order_is_decided_in_this_method": false}, "notes_on_the_results": {"notes": ["Spin–orbit coupling, which is left out, takes much of r²SCAN+rVV10's gap, so the real masses may be far from these, and even several times lighter.", "The gap of these bands, 0.64 eV, is well under HSE06's, 1.52, so their edges may be other states than the real ones, or have other shapes.", "The remaining notes are on the crystal's structure and ground state.", "The magnetic order is undecided, since the lowest states are too close to rank with confidence.", "The gap depends on the order: in r²SCAN+rVV10 and on the same k-points, another state, with opposed spins and no net moment, has a gap that is 0.14 eV wider."]}, "run_times": {"this_property": ["r²SCAN+rVV10 single point with band energies, 6 runs (12 atoms, 162 k-points, spin-polarised): from 68 s (bands at 53 k-points) to 2.9 min (bands at 292 k-points) on 16 vCPUs (Intel Xeon), summing to 12 min.", "BoltzTraP2, band interpolation and Boltzmann transport (12 atoms, 7 bands, 786 irreducible k-points): 27 s on 4 vCPUs (AMD EPYC).", "Together these used 3.1 vCPU-hours."]}}